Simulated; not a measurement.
{"formula": "TaCrB2", "space_group": "Amm2", "property": "magnetic ground state among collinear orders", "method": {"name": "r²SCAN", "program": "dft", "known_error": "On metals of V to Ni other than oxides and halides in our tests, it told rightly whether a magnet has a net moment or is an antiferromagnet in 82 of 96, made strong magnets' net moments 14% too large on average, and gave moments to 13 of 22 that have no magnetic order. Its competing phases and elements may have used any of our builds. Put on one zero, their energies agreed within 0.13 meV per atom in nine of ten, but about one magnetic run in fifty ended in another state."}, "notes": ["The values leave out spin–orbit coupling.", "r²SCAN puts the magnetic metals Cr, Fe and Co too low in energy beside many of their compounds, so one that has been made can seem unstable, most of all where that element is among its competing phases."], "structure": {"cell": {"a": 3.032, "b": 3.131, "c": 8.274}, "sites": [["Ta", "2a", 0, 0, 0], ["Cr", "2b", 0.5, 0, 0.2919], ["B", "2a", 0, 0, 0.7138], ["B", "2b", 0.5, 0, 0.5957]], "relaxed_in": "r²SCAN", "starting_structure": "a calculated one from the Alexandria database"}, "values": {"magnetic_order": "none", "kind_of_order_is_decided_in_this_method": true, "net_moment_μB_per_formula_unit": 0.0}, "ground_state": {"method": "r²SCAN", "program": "dft", "energy_above_hull_meV_per_atom": 80}, "notes_on_the_results": {"notes": ["No state is clearly lower than this one, of those found from 14 collinear starts. With the two compared states relaxed and with the full k-points, this state lies 17.9 meV per Cr below parallel spins."]}}